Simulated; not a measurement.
{"formula": "MgZrCu4", "space_group": "F-43m", "property": "relaxed structure and formation energy", "method": {"name": "r²SCAN", "program": "dft", "known_error": "On alloys and other crystals with few anions or none in our tests, it missed measured formation enthalpies by 0.05 eV per atom and volumes by 1.5% on average. Its competing phases and elements may have used any of our builds. Put on one zero, their energies agreed within 0.13 meV per atom in nine of ten, but about one magnetic run in fifty ended in another state."}, "notes": ["A learned potential took the relaxation's first steps, and DFT finished it. No distortion of lower symmetry was looked for, except any that an order of spins or orbitals brings, so the crystal may be unstable against one.", "The hull is built from a list of measured and predicted phases of these elements, in the same method. Most of those were relaxed by a learned potential and then loosely by DFT, which in a few left the potential's cell as it was.", "In our tests the cohesive energies of 22 transition metals missed by 0.4 eV per atom on average, and a compound carries its elements' errors in proportion.", "The states at the Fermi level are averaged over about 0.1 eV.", "The formation energy is relative to hcp Mg, ω-Zr (lower in r²SCAN than its usual form) and fcc Cu.", "Our list of phases has no other structure of this formula, so none was compared."], "values": {"formation_energy_eV_per_atom": -0.157, "energy_above_hull_meV_per_atom": 7, "cohesive_energy_eV_per_atom": 3.99, "band_gap_eV": 0.0, "states_at_fermi_level_per_eV_per_atom": 0.34, "unenhanced_sommerfeld_coefficient_mJ_per_K2_per_mol_of_atoms": 0.81, "density_g_per_cm3": 7.15, "volume_Å3_per_atom": 14.32, "magnetic_order": "none", "dimensions_of_bonding": 3, "is_polar": false, "nearest_neighbours_Å": {"Cu–Cu": 2.47, "Mg–Cu": 2.9, "Zr–Cu": 2.9}, "neighbours": {"Mg": "12 Cu at 2.90 Å and 4 Zr at 3.03 Å", "Zr": "12 Cu at 2.90 Å and 4 Mg at 3.03 Å", "Cu": "6 Cu (3 at 2.47 and 3 at 2.48 Å), 3 Mg at 2.90 Å and 3 Zr at 2.90 Å [icosahedron]"}, "lowest_mixture_of_other_formulas": [{"formula": "Zr14Cu51", "space_group": "P-6", "share_of_atoms": 0.425, "formation_energy_eV_per_atom": -0.176, "structure_is_from": "the Materials Project"}, {"formula": "MgZrCu2", "space_group": "Fm-3m", "share_of_atoms": 0.301, "formation_energy_eV_per_atom": -0.182, "structure_is_by_analogy": true}, {"formula": "MgCu2", "space_group": "Fd-3m", "share_of_atoms": 0.275, "formation_energy_eV_per_atom": -0.126, "structure_is_from": "the Materials Project"}], "energy_above_that_mixture_meV_per_atom": 7}, "structure": {"cell": {"a": 7.004}, "sites": [["Mg", "4a", 0, 0, 0], ["Zr", "4c", 0.25, 0.25, 0.25], ["Cu", "16e", 0.6254, 0.6254, 0.6254]], "relaxed_in": "r²SCAN", "before_relaxation": {"source": "a calculated one from the Alexandria database", "space_group": "F-43m", "cell": {"a": 7.077}, "sites": [["Mg", "4a", 0, 0, 0], ["Zr", "4c", 0.25, 0.25, 0.25], ["Cu", "16e", 0.6255, 0.6255, 0.6255]]}}, "notes_on_the_results": {"notes": ["The relaxed crystal is itself among the listed phases, one from Alexandria.", "No lower state came from starting with parallel or opposed spins."]}, "run_times": {"relaxation_and_ground_state": ["The learned potential PET-MAD, first guess at the structure, which DFT may not use (6 atoms): 27 s on 4 vCPUs (Intel Xeon).", "r²SCAN single point, 10 runs: from 3 s (6 atoms, 432 k-points, light settings) to 21 s (12 atoms, 256 k-points, spin-polarised, light settings) on 4 vCPUs (AMD EPYC), summing to 78 s.", "r²SCAN relaxation (6 atoms, 432 k-points, 4 steps): 5 s on 4 vCPUs (AMD EPYC).", "r²SCAN single point with band energies (6 atoms, 8×8×8 k-mesh, bands at 96 k-points): 7 s on 4 vCPUs (AMD EPYC).", "Together these used 7.8 vCPU-minutes."]}}